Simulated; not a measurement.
{"formula": "Sc3P2Se", "space_group": "I4/mmm", "property": "optical response and colour of a metal", "method": {"name": "r²SCAN", "program": "dft", "known_error": "In our tests on 21 metals, its reflectance near 633 nm missed the measured one by 4 percentage points in the median, but by 19 to 28 in copper, TiN and AuAl₂, and in an earlier test by 38 in VN."}, "notes": ["The spectrum is that of independent particles, without local fields or spin–orbit coupling. The free electrons' damping isn't calculated, but taken as 0.1 eV. The transitions between bands are smeared by 0.1 eV, and their lifetimes, which would smooth peaks and dips, are left out.", "A reflectance is a flat surface's at normal incidence, and the colour is that of its mirror reflection in daylight. They and ε are means over polarisations. The film is free-standing and has that mean ε, and the sunlight is AM1.5G. The sphere is far smaller than the wavelength, and a value for a range is a mean over photon energy.", "The lowest plasmon is taken as the first energy at which ε₁ rises through zero with an ε₂ under 2, or under 5 if that zero is sharp. The strongest peak of energy loss can lie far higher."], "caution": "The crystal's structure or ground state is in some doubt; see the notes after the results.", "structure": {"cell": {"a": 3.791, "c": 16.073}, "sites": [["Sc", "2a", 0, 0, 0], ["Sc", "4e", 0, 0, 0.3274], ["P", "4e", 0, 0, 0.1646], ["Se", "2b", 0, 0, 0.5]], "relaxed_in": "r²SCAN", "starting_structure": "a calculated one from the Alexandria database"}, "values": {"unscreened_plasma_energy_of_free_electrons_eV": 4.33, "least_unscreened_plasma_energy_over_polarisations_eV": 4.15, "polarisation_of_plasmon_and_onset": "none, as they are those of the mean ε", "lowest_plasmon_eV": 1.14, "interband_onset_eV": null, "width_of_clear_window_above_plasmon_eV": 0.0, "reflectance_percent": {"450 nm": 35, "550 nm": 33, "633 nm": 32, "650 nm": 32}, "permittivity_at_633_nm": {"ε1": 7.6, "ε2": 7.8}, "interband_ε2": {"0.5 eV": 3.5, "0.75 eV": 1.5, "1 eV": 0.91, "1.25 eV": 3.1, "1.5 eV": 5.5, "2 eV": 7.7, "3 eV": 9.3, "5 eV": 8.8}, "colour_CIELAB": {"L*": 65, "a*": -1, "b*": -2, "C*": 2}, "sunlight_absorbed_by_an_opaque_piece_percent": 60, "daylight_through_a_10_nm_film_percent": 44, "width_of_hyperbolic_range_eV": 0.0, "absorption_of_a_small_sphere_in_water_um2_per_um3": {"400 to 700 nm": 12, "700 to 1350 nm": 13}, "mean_interband_ε2_from_800_to_2500_nm": 2.7}, "ground_state": {"method": "r²SCAN", "program": "dft", "energy_above_hull_meV_per_atom": 36, "magnetic_order": "none"}, "notes_on_the_results": {"notes": ["The free electrons' plasma energy is 4.33 eV (4.4 across c and 4.1 along c). With the transitions between bands, the lowest plasmon lies at 1.14 eV, where the mean ε₁ rises through zero and ε₂, with the free electrons' part, is 3.3. With such a loss a zero counts only if its width is under a fifth of its energy, and this one's width is 0.22 eV, which depends on the assumed damping. By axis, the lowest plasmons are: 1.15 eV across c and 7.35 eV (a zero at 1.11 eV is too damped) along c.", "Up to 8 eV, the mean ε₂ of the transitions between bands has a local peak of 10 at 3.4 eV. It is already over 1 at 0.3 eV, the lowest energy that is looked at, so no onset is given. It is over 1 at the plasmon, so no clear window, in which it would stay under 1, opens there.", "Between 0.5 and 5 eV, a small sphere of it in water absorbs with its most prominent peak at 1.06 eV, where its cross-section for each volume is 39 μm² per μm³ and ε is −3.4 + 2.4i for the polarisation that absorbs most. By 5 eV that cross-section has risen further, to 52. The sphere's plasmon needs ε₁ near −3.5 and a small ε₂.", "From 6.56 eV to 7.30 eV, ε₁ is negative for one polarisation and positive for another, and that is the widest of several such stretches. But to count as hyperbolic it has to be larger in size than ε₂ in both, and no such range is 0.05 eV wide. Within that stretch it comes nearest at 6.62 eV, where ε is 0.52 + 6.1i across c and −0.74 + 7.9i along c.", "The remaining notes are on the crystal's structure and ground state.", "The crystal lies 36 meV per atom above another structure of this formula, one built by analogy with a form of Sc₃P₂Te, in space group P6_3/mmc."]}, "run_times": {"this_property": ["r²SCAN single point with independent-particle optics (6 atoms, 512 k-points, 80 bands, k·p interpolation between the k-points): 79 s on 4 vCPUs (Intel Xeon)."]}}